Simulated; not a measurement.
{"formula": "PtZn", "space_group": "P4/mmm", "property": "relaxed structure and formation energy", "method": {"name": "r²SCAN", "program": "our DFT code", "known_error": "On alloys and other crystals with few anions or none in our tests, it missed measured formation enthalpies by 0.05 eV per atom and volumes by 1.5% on average."}, "notes": ["A learned potential took the relaxation's first steps, and DFT finished it. No distortion of lower symmetry was looked for, except any that an order of spins or orbitals brings, so the crystal may be unstable against one.", "The values with spin–orbit coupling rest on a further run, with no atom moved. All the others leave it out. In our tests on six compounds, our DFT code and VASP differed by 0.01 eV per atom on average in the coupling's effect on the formation energy.", "The hull is built from a list of measured and predicted phases of these elements, in the same method. Most of those were relaxed by a learned potential and then loosely by DFT, which in a few left the potential's cell as it was.", "In our tests the cohesive energies of 22 transition metals missed by 0.4 eV per atom on average, and a compound carries its elements' errors in proportion.", "The states at the Fermi level are averaged over about 0.1 eV.", "The formation energy is relative to fcc Pt and hcp Zn."], "structure": {"cell": {"a": 2.855, "c": 3.471}, "sites": [["Pt", "1a", 0, 0, 0], ["Zn", "1d", 0.5, 0.5, 0.5]], "relaxed_in": "r²SCAN", "before_relaxation": {"source": "a measured one from the Crystallography Open Database", "space_group": "P4/mmm", "cell": {"a": 2.864, "c": 3.51}, "sites": [["Pt", "1a", 0, 0, 0], ["Zn", "1d", 0.5, 0.5, 0.5]]}}, "values": {"formation_energy_eV_per_atom": -0.632, "energy_above_hull_meV_per_atom": 0, "cohesive_energy_eV_per_atom": 4.21, "band_gap_eV": 0.0, "states_at_fermi_level_per_eV_per_atom": 0.21, "unenhanced_sommerfeld_coefficient_mJ_per_K2_per_mol_of_atoms": 0.49, "density_g_per_cm3": 15.29, "volume_Å3_per_atom": 14.15, "magnetic_order": "none", "formation_energy_with_spin_orbit_eV_per_atom": -0.599, "band_gap_with_spin_orbit_eV": 0.0, "states_at_fermi_level_with_spin_orbit_per_eV_per_atom": 0.21, "dimensions_of_bonding": 3, "is_polar": false, "nearest_neighbours_Å": {"Pt–Zn": 2.66}, "neighbours": {"Pt": "8 Zn at 2.66 Å and 4 Pt at 2.86 Å [cuboctahedron]", "Zn": "8 Pt at 2.66 Å and 4 Zn at 2.86 Å [cuboctahedron]"}, "lowest_mixture_of_other_formulas": [{"formula": "Pt5Zn6", "space_group": "Immm", "share_of_atoms": 0.733, "formation_energy_eV_per_atom": -0.573, "structure_is_from": "Alexandria"}, {"formula": "Pt5Zn3", "space_group": "Cmmm", "share_of_atoms": 0.267, "formation_energy_eV_per_atom": -0.498, "structure_is_from": "Alexandria"}], "energy_above_that_mixture_meV_per_atom": -79}, "measured": ["Measured at an unlisted temperature: a = 2.864 Å and c = 3.510 Å (Monatshefte für Chemie 81, 1164, 1950; COD 1522602). The relaxed volume is 1.7% smaller.", "Measured: volume 14.40 Å³/atom (diffraction)."], "notes_on_the_results": {"notes": ["Learned potentials relaxed some other structures of this formula and put them higher, and DFT didn't calculate them, so one may still be lower. The nearest are in space groups Pm-3m and P2_13, and are estimated to lie about 50 and 125 meV per atom higher.", "The relaxed crystal is itself among the listed phases, one from the Materials Project, and the Materials Project or the COD lists a sample in its space group.", "No lower state came from starting with parallel spins."]}, "run_times": {"relaxation_and_ground_state": ["Our DFT code, r²SCAN single point, 4 runs (2 atoms): from 3 s (1,936 k-points, light settings) to 8 s (1,936 k-points, spin-polarised, light settings) on 4 vCPUs (AMD EPYC), summing to 23 s.", "Our DFT code, r²SCAN relaxation, 2 runs (2 atoms, 5 steps): 26 s (3,136 k-points) and 49 s (7,436 k-points) on 4 vCPUs (Intel Xeon).", "Our DFT code, r²SCAN single point with band energies (2 atoms, 1,536 k-points, bands at 580 k-points): 4 s on 4 vCPUs (AMD EPYC).", "Our DFT code, r²SCAN single point with density of states (2 atoms, 5,324 k-points): 7 s on 4 vCPUs (AMD EPYC).", "Our DFT code, r²SCAN+SOC single point with density of states (2 atoms, 5,324 k-points): 10 s on 16 vCPUs (AMD EPYC).", "Together these used 9.9 vCPU-minutes."]}}